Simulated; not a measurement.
{"formula": "Tl2ZnPdF6", "space_group": "P4/mmm", "property": "relaxed structure and formation energy", "method": {"name": "r²SCAN", "program": "our DFT code", "known_error": "On oxides and halides in our tests, it missed measured formation enthalpies by 0.07 eV per atom and volumes by 1% on average. Its competing phases and elements may have used any of our builds. Put on one zero, their energies agreed within 0.13 meV per atom in nine of ten, but about one magnetic run in fifty ended in another state."}, "notes": ["A learned potential took the relaxation's first steps, and DFT finished it. No distortion of lower symmetry was looked for, except any that an order of spins or orbitals brings, so the crystal may be unstable against one.", "The values with spin–orbit coupling rest on a further run, with no atom moved and the spins started along c. All the others leave it out. In our tests on six compounds, our DFT code and VASP differed by 0.01 eV per atom on average in the coupling's effect on the formation energy.", "The hull is built from a list of measured and predicted phases of these elements, in the same method. Most of those were relaxed by a learned potential and then loosely by DFT, which in a few left the potential's cell as it was.", "In our tests the cohesive energies of 22 transition metals missed by 0.4 eV per atom on average, and a compound carries its elements' errors in proportion.", "Without spin–orbit coupling, which lowers free atoms of Tl, Pb, Bi and Po, the cohesive energy is too high.", "A label such as F1 counts that element's sites, in the structure's order.", "Our list of phases has no other structure of this formula, so none was compared.", "Its gap is called direct or indirect in the zone of the magnetic cell, which is twice as large as the crystal's primitive cell and folds its bands.", "r²SCAN can choose the wrong magnetic order, or give one to a crystal that really has none."], "caution": "Some of these results are doubtful; see the notes after them.", "structure": {"cell": {"a": 4.236, "c": 8.36}, "sites": [["Tl", "2g", 0, 0, 0.2445], ["Zn", "1c", 0.5, 0.5, 0], ["Pd", "1d", 0.5, 0.5, 0.5], ["F", "2e", 0, 0.5, 0.5], ["F", "2f", 0, 0.5, 0], ["F", "2h", 0.5, 0.5, 0.2362]], "relaxed_in": "r²SCAN", "before_relaxation": {"source": "a calculated one, made by putting other elements into a structure from the Materials Project or the Crystallography Open Database and relaxing it with the learned potential PET-OMat", "space_group": "P4/mmm", "cell": {"a": 4.283, "c": 8.554}, "sites": [["Tl", "2g", 0, 0, 0.2457], ["Zn", "1c", 0.5, 0.5, 0], ["Pd", "1d", 0.5, 0.5, 0.5], ["F", "2e", 0, 0.5, 0.5], ["F", "2f", 0, 0.5, 0], ["F", "2h", 0.5, 0.5, 0.2374]]}}, "values": {"formation_energy_eV_per_atom": -2.005, "energy_above_hull_meV_per_atom": 8, "cohesive_energy_eV_per_atom": 3.51, "band_gap_eV": 1.88, "gap_is_direct": true, "least_direct_gap_eV": 1.88, "density_g_per_cm3": 7.69, "volume_Å3_per_atom": 15.0, "magnetic_order": "antiferromagnetic", "kind_of_order_is_decided_in_this_method": true, "net_moment_μB_per_formula_unit": 0.0, "formation_energy_with_spin_orbit_eV_per_atom": -1.965, "band_gap_with_spin_orbit_eV": 1.85, "dimensions_of_bonding": 3, "is_polar": false, "nearest_neighbours_Å": {"Zn–F": 1.97, "Pd–F": 2.12, "Tl–F": 2.94}, "neighbours": {"Tl": "12 F (4 at 2.94, 4 at 3.00 and 4 at 3.01 Å) [TlF₁₂ cuboctahedron]", "Zn": "6 F (2 at 1.97 and 4 at 2.12 Å) [ZnF₆ octahedron]", "Pd": "6 F (4 at 2.12 and 2 at 2.21 Å) [PdF₆ octahedron]", "F1": "2 Pd at 2.12 Å (180° apart) and 4 Tl at 3.01 Å", "F2": "2 Zn at 2.12 Å (180° apart) and 4 Tl at 2.94 Å", "F3": "1 Zn at 1.97 Å, 1 Pd at 2.21 Å (Zn–F–Pd 180°) and 4 Tl at 3.00 Å"}, "shortest_distances_of_other_pairs_Å": {"Tl–Zn": 3.63, "Tl–Pd": 3.68}, "lowest_mixture_of_other_formulas": [{"formula": "TlPdF3", "space_group": "Pm-3m", "share_of_atoms": 0.5, "formation_energy_eV_per_atom": -1.678, "structure_is_from": "the Materials Project"}, {"formula": "TlZnF3", "space_group": "Pm-3m", "share_of_atoms": 0.5, "formation_energy_eV_per_atom": -2.348, "structure_is_from": "the Materials Project"}], "energy_above_that_mixture_meV_per_atom": 8}, "notes_on_the_results": {"notes": ["Through its 12 F, Tl shares faces with 6 Tl, 4 Zn and 4 Pd, and corners with 12 Tl. Through its 6 F, Zn shares faces with 8 Tl, and corners with 4 Zn (Zn–F–Zn 180°) and 2 Pd. Through its 6 F, Pd shares faces with 8 Tl, and corners with 2 Zn and 4 Pd (Pd–F–Pd 180°).", "The formation energy is relative to hcp Tl, hcp Zn, fcc Pd (ferromagnetic in r²SCAN, unlike the real metal; the moments lower that metal by about 10 meV per Pd atom) and F₂ molecules.", "Without a U, the gap in r²SCAN of a compound with moments on an open d shell can be several times too narrow."]}, "run_times": {"relaxation_and_ground_state": ["The learned potential PET-MAD, first guess at the structure, which DFT may not use (10 atoms): 9 s on 4 vCPUs (AMD EPYC).", "Our DFT code, r²SCAN single point, 9 runs: from 5 s (10 atoms, 128 k-points, light settings) to 25 s (20 atoms, 64 k-points, spin-polarised, light settings) on 4 vCPUs, summing to 1.8 min.", "Our DFT code, r²SCAN relaxation, 2 runs (spin-polarised): 36 s (20 atoms, 36 k-points, 6 steps) and 61 s (10 atoms, 294 k-points, 7 steps) on 4 vCPUs (Intel Xeon Platinum 8259CL).", "Our DFT code, r²SCAN relaxation, 2 runs (spin-polarised): 9 s (10 atoms, 576 k-points, 4 steps) and 24 s (20 atoms, 150 k-points, 2 steps) on 16 vCPUs.", "Our DFT code, r²SCAN single point with band energies, 3 runs (20 atoms, spin-polarised): from 13 s (36 k-points, bands at 11 k-points) to 54 s (150 k-points, bands at 66 k-points) on 4 vCPUs, summing to 99 s.", "Our DFT code, r²SCAN+SOC single point with band energies (20 atoms, 36 k-points, bands at 11 k-points): 88 s on 16 vCPUs (Intel Xeon).", "Together these used 53 vCPU-minutes."]}}